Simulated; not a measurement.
{"formula": "Cu3Sn", "space_group": "P6_3/mmc", "property": "dilute substitutional solute", "of": {"solute": "Au"}, "method": {"name": "r²SCAN supercell, relaxed in a fixed cell and corrected for its strain", "program": "dft", "known_error": "In pure non-magnetic metals, plain r²SCAN missed 22 measured heats of solution by 0.13 eV on average and up to 0.5, 32 changes of volume by 0.6 Å³ and up to 3.8, with transition metals' the worst, and 18 bindings with a vacancy by 0.07 eV and up to 0.2, and all three heats at saturation were 0.3 to 0.7 eV too high; no compound was checked."}, "notes": ["One atom of Au took the place of one of Sn or Cu in a supercell of 48 atoms that repeats every 9.5 Å, and the atoms were relaxed in the fixed cell. Each of two unlike sites was calculated.", "The values leave out spin–orbit coupling.", "The remaining notes are on the crystal's structure and ground state.", "r²SCAN puts grey tin, the reference for Sn, about 0.1 eV per atom too far below white tin, the metal (against the real difference in Mehl et al., arXiv:2010.07168). So a metal's formation energy can be about 0.1 eV too high for each Sn atom, as our fit to measured intermetallics also finds, with a wide scatter. That changes its energy above the hull only where elemental Sn is a competing phase."], "structure": {"cell": {"a": 5.512, "c": 4.27}, "sites": [["Cu", "6h", 0.8446, 0.6892, 0.25], ["Sn", "2c", "1/3", "2/3", 0.25]], "relaxed_in": "r²SCAN", "starting_structure": "a calculated one from the Materials Project"}, "values": {"replaces": "Sn", "heat_of_solution_from_its_element_eV": -0.21, "chemical_potential_of_the_replaced_atom_for_that_heat_from_its_element_eV": 0.0, "heat_of_solution_at_saturation_eV": 0.11, "change_of_volume_Å3_per_solute_atom": -4.1}, "ground_state": {"method": "r²SCAN", "program": "dft", "energy_above_hull_meV_per_atom": 26, "magnetic_order": "none"}, "notes_on_the_results": {"notes": ["Its heat of solution on Sn is −0.21 eV, counted from fcc Au (space group Fm-3m), so dissolving it gives off heat. By these energies the host lies above a mixture of other phases, and so can't grow in equilibrium. The conditions that those would set stand in for its growth, with a chemical potential, counted from the element at 0 K, of 0.00 eV for Sn. The heat would be 0.09 eV on Cu. At saturation the heat on Sn is 0.11 eV, with chemical potentials, counted from the elements at 0 K, of −0.32 eV for Au and 0.00 eV for Sn, in equilibrium with elemental Cu, elemental Sn and solid CuAuSn₂ from OQMD. That heat depends on how stable solid CuAuSn₂ really is, for which only a predicted structure was used. The higher the heat at saturation, the less dissolves. The host lies 26 meV per atom above its competing phases of other formulas, and is taken as level with them for the chemical potentials, which is a convention: setting them by the host and some of those phases could move a heat by many times that much.", "With the Au on Sn, relaxing moves the nearest atoms: 12 Cu by 0.03 Å inwards on average. The Au stays on the site, and as nearest neighbours has 12 Cu at 2.71 Å. By the cell's stress and the host's bulk modulus, each atom of Au would shrink the crystal by 4.1 Å³, or 29% of a mean atom's volume. This state has no moments, and no run started with one on the solute.", "On Cu the Au would change the volume by +7.2 Å³, and has 8 Cu at 2.67 to 2.93 Å and 4 Sn at 2.79 to 2.83 Å.", "No site between the atoms was calculated. Each cell was relaxed again after the Au had been pushed 0.3 Å off its place, so that no symmetry could hold it. That gained no more than 0.02 eV. A lower form may still have been missed. Zero-point motion and the entropy of vibrations are left out."]}, "run_times": {"this_property": ["Choice of a supercell: 2 s on 16 vCPUs (Intel Xeon).", "r²SCAN single point, 3 runs (8 atoms, 1,296 k-points): 19 to 21 s each on 4 vCPUs (AMD EPYC), summing to 59 s.", "r²SCAN single point, 4 runs (48 atoms): from 59 s (3×3×3 k-mesh, spin-polarised) to 4.3 min (6×6×6 k-mesh) on 16 vCPUs (AMD EPYC), summing to 9.3 min.", "r²SCAN relaxation in a fixed cell, 6 runs (48 atoms, 3×3×3 k-mesh): from 36 s (4 steps) to 1.9 min (5 steps) on 16 vCPUs (AMD EPYC), summing to 7.2 min.", "Together these used 4.5 vCPU-hours.", "Its runs, timed or not, include those on the perfect crystal, but not any shared ones behind its elements' energies and its competing phases."]}}